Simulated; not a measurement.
{"formula": "Ti6AlGe3", "space_group": "Cmcm", "property": "electric field gradients and quadrupole couplings", "method": {"name": "r²SCAN", "program": "dft", "known_error": "In our tests on 74 crystals, none a known magnet or with a U, 83 quadrupole couplings lay typically 10% from the measured ones, but small ones can be far off, and in four salts with nearly degenerate d orbitals Fe's Mössbauer splittings were mostly 1.6 to 3 times too large."}, "notes": ["The gradients are for atoms at rest. Vzz is the tensor's principal value of largest size. A coupling is the size of eQVzz/h, for the isotope's tabulated quadrupole moment Q (Stone, IAEA, INDC(NDS)-0833, 2021). A site's number counts its element's sites in the structure's order.", "The gradients are those of the magnetic state, whose order, uneven filling of the orbitals or slight distortion can give a site a gradient or an asymmetry that the structure's symmetry forbids. Where it makes a site's atoms differ, the largest is given. An NQR line leaves out the hyperfine field of that order, which would split it."], "caution": "The crystal's structure or ground state is in some doubt; see the notes after the results.", "values": {"sites": {"Ti1": {"Vzz_1e21_V_per_m2": -0.75, "asymmetry": 0.14, "isotope": "49Ti", "quadrupole_coupling_size_MHz": 4.49, "highest_NQR_line_MHz": 0.961}, "Ti2": {"Vzz_1e21_V_per_m2": -0.37, "asymmetry": 0.16, "isotope": "49Ti", "quadrupole_coupling_size_MHz": 2.22, "highest_NQR_line_MHz": 0.474}, "Ti3": {"Vzz_1e21_V_per_m2": -0.85, "asymmetry": 0.33, "isotope": "49Ti", "quadrupole_coupling_size_MHz": 5.07, "highest_NQR_line_MHz": 1.07}, "Al": {"Vzz_1e21_V_per_m2": -1.73, "asymmetry": 0.45, "Vzz_axis": "along a", "isotope": "27Al", "quadrupole_coupling_size_MHz": 6.13, "highest_NQR_line_MHz": 1.77}, "Ge1": {"Vzz_1e21_V_per_m2": 4.31, "asymmetry": 0.58, "isotope": "73Ge", "quadrupole_coupling_size_MHz": 20.4, "highest_NQR_line_MHz": 3.31}, "Ge2": {"Vzz_1e21_V_per_m2": 5.99, "asymmetry": 0.57, "isotope": "73Ge", "quadrupole_coupling_size_MHz": 28.4, "highest_NQR_line_MHz": 4.6}}}, "structure": {"cell": {"a": 9.752, "b": 9.626, "c": 6.912}, "sites": [["Ti", "8e", 0.1746, 0, 0], ["Ti", "8f", 0, 0.3327, 0.0032], ["Ti", "8g", 0.2485, 0.25, 0.25], ["Al", "4c", 0, 0.8692, 0.25], ["Ge", "4c", 0, 0.1277, 0.25], ["Ge", "8g", 0.1314, 0.5013, 0.25]], "relaxed_in": "r²SCAN", "starting_structure": "a calculated one from the Alexandria database"}, "ground_state": {"method": "r²SCAN", "program": "dft", "energy_above_hull_meV_per_atom": 84, "magnetic_order": "antiferromagnetic"}, "notes_on_the_results": {"notes": ["By Löwdin's projections, Al's p orbital along the axis of Vzz holds 0.99 electrons, and the two across it 0.82 each on average. These counts move charge from anions to cations, so they compare only between sites with like neighbours, and to about 0.03 electron. In our tests an imbalance of under 0.2 electron followed the gradient poorly.", "At Ti1, Ti2, Ti3, Ge1 and Ge2, a coarser mesh of k-points may change the gradient by up to a quarter, or by 0.04 × 10²¹ V/m² where it is small.", "The remaining notes are on the crystal's structure and ground state.", "Only some starts reach its moments, and DFT often gives such a metal moments that the real one lacks, so this one's may not be real."]}, "run_times": {"this_property": ["r²SCAN single point with electric field gradients, 2 runs (20 atoms, spin-polarised): 3.0 min (250 k-points) and 5.6 min (600 k-points) on 16 vCPUs (Intel Xeon).", "r²SCAN single point (20 atoms, 250 k-points, spin-polarised): 1.7 min on 16 vCPUs (AMD EPYC).", "Together these used 2.7 vCPU-hours."]}}